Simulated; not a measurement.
{"formula": "Sr2AlRuO6", "space_group": "Fm-3m", "property": "effective masses", "method": {"name": "r²SCAN without spin–orbit coupling or phonons, as the bare bands' conductivity masses, averaged over each edge's carriers at 300 K", "program": "The DFT code and BoltzTraP2 26.3.1", "known_error": "We have no test on magnets, whose masses depend strongly on the functional."}, "notes": ["The distance to the next band is the least at one k-point, among the states within 0.1 eV of the edge.", "The masses are averaged over magnetic domains.", "The moments are held in their order, which a real crystal may have lost at 300 K. Another order, even of nearly the same energy, can halve or double a heavy mass.", "The remaining notes are on the crystal's structure and ground state.", "r²SCAN can choose the wrong magnetic order, or give one to a crystal that really has none."], "caution": "Some of these results are doubtful; see the notes after them.", "values": {"electron_mass_mₑ": 0.94, "electron_density_of_states_mass_mₑ": 1.9, "effective_density_of_conduction_states_at_300_K_per_cm3": 6.7e+19, "distance_to_the_next_conduction_band_of_its_spin_eV": 0.57, "hole_mass_mₑ": 1.9, "hole_density_of_states_mass_mₑ": 3.0, "effective_density_of_valence_states_at_300_K_per_cm3": 1.3e+20, "distance_to_the_next_valence_band_of_its_spin_eV": 0.38}, "structure": {"cell": {"a": 7.695}, "sites": [["Sr", "8c", 0.25, 0.25, 0.25], ["Al", "4a", 0, 0, 0], ["Ru", "4b", 0.5, 0.5, 0.5], ["O", "24e", 0.2471, 0, 0]], "relaxed_in": "r²SCAN", "starting_structure": "a calculated one from the Alexandria database"}, "ground_state": {"method": "r²SCAN", "program": "dft", "energy_above_hull_meV_per_atom": 0, "magnetic_order": "antiferromagnetic"}, "notes_on_the_results": {"notes": ["The gap of these bands, 0.60 eV, is well under HSE06's, 1.87, but HSE06 can overstate the gaps of such compounds, so either may be the nearer.", "The real crystal may be a metal, without these band edges.", "The magnetic cell is twice as large as the crystal's primitive cell. That folds the bands, so the next band can be the same one, brought from another wavevector.", "The remaining notes are on the crystal's structure and ground state.", "Without a U, the gap in r²SCAN of a compound with moments on an open d shell can be several times too narrow.", "The ground state leaves out spin–orbit coupling, which is strong on Ru, and can change or remove the moments, and with them the order and any gap."]}, "run_times": {"this_property": ["r²SCAN single point with band energies, 5 runs (20 atoms, 245 k-points, spin-polarised): from 16 s (bands at 39 k-points) to 30 s (bands at 320 k-points) on 16 vCPUs, summing to 1.8 min.", "BoltzTraP2, band interpolation and Boltzmann transport (20 atoms, 8 bands, 362 irreducible k-points): 5 s on 4 vCPUs (AMD EPYC).", "Together these used 29 vCPU-minutes."]}}